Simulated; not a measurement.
{"formula": "CsGeVCl6", "space_group": "P312", "property": "effective masses", "method": {"name": "r²SCAN+U+rVV10 without spin–orbit coupling or phonons, as the bare bands' conductivity masses, averaged over each edge's carriers at 300 K", "program": "The DFT code and BoltzTraP2 26.3.1"}, "notes": ["A carrier's mass is the harmonic mean over directions.", "The distance to the next band is the least at one k-point, among the states within 0.1 eV of the edge.", "A density-of-states mass is that of one band with both spins which would hold as many carriers.", "The moments are held in their order, which a real crystal may have lost at 300 K. Another order, even of nearly the same energy, can halve or double a heavy mass.", "Values are capped at 50 mₑ. A heavier mass is only rough, and the interpolation's noise can make it far too light.", "These masses can depend strongly on the U, and with the same U two codes differed by a quarter in one of our tests. Real carriers in such a crystal may hop as small polarons, which are left out.", "Coordinates of k are in the reciprocal axes of the conventional cell.", "The remaining notes are on the crystal's structure and ground state.", "In our tests on five chlorides and bromides, the gap in r²SCAN with a U was up to 1.5 eV too narrow.", "r²SCAN+U+rVV10 can choose the wrong magnetic order, or give one to a crystal that really has none."], "caution": "Some of these results are doubtful; see the notes after them.", "structure": {"cell": {"a": 6.552, "c": 7.679}, "sites": [["Cs", "1a", 0, 0, 0], ["Ge", "1d", "1/3", "2/3", 0.5], ["V", "1f", "2/3", "1/3", 0.5], ["Cl", "6l", 0.3768, 0.0276, 0.6814]], "relaxed_in": "r²SCAN+U+rVV10 (U = 1 eV on V)", "starting_structure": "a calculated one from the Alexandria database"}, "values": {"electron_mass_mₑ": 6.7, "electron_masses_by_direction_mₑ": {"in the ab plane": 4.6, "along c": "over 50"}, "electron_density_of_states_mass_mₑ": 6.7, "effective_density_of_conduction_states_at_300_K_per_cm3": 4.3e+20, "conduction_bottom_at": "near k = (0.67, −0.33, 0.17)", "distance_to_the_next_conduction_band_of_its_spin_eV": 1.6, "distance_to_the_conduction_bottom_of_the_other_spin_eV": 1.42, "hole_mass_mₑ": 3.4, "hole_masses_by_direction_mₑ": {"in the ab plane": 2.3, "along c": "over 50"}, "hole_density_of_states_mass_mₑ": 4.7, "effective_density_of_valence_states_at_300_K_per_cm3": 2.6e+20, "valence_top_at": "near k = (0.67, −0.33, 0.17)", "distance_to_the_next_valence_band_of_its_spin_eV": 0.58, "distance_to_the_valence_top_of_the_other_spin_eV": 0.51}, "ground_state": {"method": "r²SCAN+U+rVV10", "program": "dft", "energy_above_hull_meV_per_atom": 88, "magnetic_order": "ferromagnetic", "kind_of_order_is_decided_in_this_method": false}, "notes_on_the_results": {"notes": ["Electrons, whose edge lies at a point near k = (0.67, −0.33, 0.17): 4.63 mₑ in the ab plane and 71 along c, with a harmonic mean of 6.72. Their density-of-states mass, that of one band with both spins which would hold as many carriers as all their valleys do, is 6.67 mₑ. At the edge's own wavevector, the next band of its spin lies 1.70 eV higher. Among the states within 0.1 eV of the edge, that vertical distance falls to about 1.60 eV. The other spin's edge lies about 1.42 eV higher.", "Holes, whose edge lies at a point near k = (0.67, −0.33, 0.17): 2.33 mₑ in the ab plane and 69 along c, with a harmonic mean of 3.43. Their density-of-states mass, that of one band with both spins which would hold as many carriers as all their valleys do, is 4.70 mₑ. At the edge's own wavevector, the next band of its spin lies 0.78 eV lower. Among the states within 0.1 eV of the edge, that vertical distance falls to about 0.58 eV. The other spin's edge lies about 0.51 eV lower.", "The gap of these bands, 0.81 eV, is well under HSE06's, 1.97, but HSE06 can overstate the gaps of such compounds, so either may be the nearer.", "The remaining notes are on the crystal's structure and ground state.", "The magnetic order is undecided, since the lowest states are too close to rank with confidence."], "on_the_method": {"known_error": "We have no test on magnets or on bands as narrow as its electrons' and holes', whose masses depend strongly on the functional and the U, and whose real carriers often hop as small polarons."}}, "run_times": {"this_property": ["r²SCAN+U+rVV10 single point with band energies, 5 runs (9 atoms, 192 k-points, spin-polarised): from 11 s (bands at 2 k-points) to 91 s (bands at 320 k-points) on 16 vCPUs, summing to 3.0 min.", "BoltzTraP2, band interpolation and Boltzmann transport (9 atoms, 2 bands, 158 irreducible k-points): 3 s on 4 vCPUs (AMD EPYC).", "Together these used 48 vCPU-minutes."]}}